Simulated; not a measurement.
{"formula": "SbP5", "space_group": "Cm", "property": "band gap under pressure", "method": {"name": "r²SCAN+rVV10, from cells of slightly less and more volume with the shape and atoms relaxed, at 0 K", "program": "dft", "known_error": "In our tests of r²SCAN on nine mostly stiff crystals without moments, the gap's dE/d ln V was on average 1.0 eV from the measured one and its dE/dP 7 meV per GPa, though a soft crystal's error per GPa can be many times that."}, "notes": ["Its molecules, chains or layers are only weakly bound to one another, so the modulus, and any slope per GPa, is rough.", "The slopes leave out spin–orbit coupling, which can change them.", "The remaining notes are on the crystal's structure and ground state.", "Without spin–orbit coupling, a narrow gap in r²SCAN+rVV10 of a compound of Sb, Te, Hg or Tl can be too wide as well as too narrow."], "structure": {"cell": {"a": 14.8, "b": 3.424, "c": 6.006, "beta": 113.41}, "sites": [["Sb", "2a", 0, 0, 0], ["P", "2a", 0.0287, 0, 0.5974], ["P", "2a", 0.32, 0, 0.1158], ["P", "2a", 0.3652, 0, 0.8025], ["P", "2a", 0.633, 0, 0.6382], ["P", "2a", 0.7139, 0, 0.0394]], "relaxed_in": "r²SCAN+rVV10", "starting_structure": "a calculated one from the Alexandria database"}, "values": {"gap_slope_with_pressure_meV_per_GPa": -565, "gap_slope_with_log_volume_eV": 7.29, "least_direct_gap_slope_with_log_volume_eV": 6.84, "hydrostatic_bulk_modulus_GPa": 12.9}, "ground_state": {"method": "r²SCAN+rVV10", "program": "dft", "energy_above_hull_meV_per_atom": 100, "band_gap_eV": 0.67, "band_gap_with_spin_orbit_eV": 0.66, "magnetic_order": "none"}, "notes_on_the_results": {"notes": ["With 2% less and more volume (steps of 0.02 in ln V), and the shape and atoms relaxed, the pressure changes by +0.25 and −0.26 GPa, which is a bulk modulus of 12.9 GPa. Each 1% of volume changes a by 0.22%, b by −0.02% and c by 0.62%, and the angles too.", "The r²SCAN+rVV10 gap changes by −148 meV when squeezed and by +144 meV when stretched, so dE/d ln V is 7.29 eV and dE/dP is −564.8 meV per GPa.", "The least direct gap changes by −141 meV when squeezed and by +133 meV when stretched, so its dE/d ln V is 6.84 eV and its dE/dP is −529.7 meV per GPa."]}, "run_times": {"this_property": ["r²SCAN+rVV10 relaxation in a fixed cell, 9 runs (6 atoms, 288 k-points): from 9 s (3 steps) to 18 s (6 steps) on 16 vCPUs (AMD EPYC), summing to 1.9 min.", "r²SCAN+rVV10 single point with band energies, 3 runs (6 atoms, 200 k-points): from 13 s (bands at 75 k-points) to 14 s (bands at 76 k-points) on 4 vCPUs (AMD EPYC), summing to 40 s.", "Together these used 33 vCPU-minutes."]}}